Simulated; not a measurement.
{"formula": "Fe2CoAl", "space_group": "P4mm", "property": "relaxed structure and formation energy", "method": {"name": "r²SCAN", "program": "dft", "known_error": "On magnetic metals in our tests, it missed measured formation enthalpies by 0.08 eV per atom and volumes by 2% on average. Its competing phases and elements may have used any of our builds. Put on one zero, their energies agreed within 0.13 meV per atom in nine of ten, but about one magnetic run in fifty ended in another state."}, "notes": ["A learned potential took the relaxation's first steps, and DFT finished it. No distortion of lower symmetry was looked for, except any that an order of spins or orbitals brings, so the crystal may be unstable against one.", "The hull is built from a list of measured and predicted phases of these elements, in the same method. Most of those were relaxed by a learned potential and then loosely by DFT, which in a few left the potential's cell as it was.", "In our tests the cohesive energies of 22 transition metals missed by 0.4 eV per atom on average, and a compound carries its elements' errors in proportion.", "The states at the Fermi level are averaged over about 0.1 eV.", "A label such as Fe1 counts that element's sites, in the structure's order.", "The formation energy is relative to ferromagnetic bcc Fe, ferromagnetic fcc Co (lower in r²SCAN than its usual form) and fcc Al.", "r²SCAN puts the magnetic metals Cr, Fe and Co too low in energy beside many of their compounds, so one that has been made can seem unstable, most of all where that element is among its competing phases. In our tests, the formation energies of CoSb, Co₂P, Zr₂Co, HfCo₂, FeGe, FeSi and Cr₃Si lay about 0.1 to 0.2 eV per atom above measured ones, but those of Pt's alloys with Cr or Fe (CrPt₃, FePt, FePt₃ and Fe₃Pt) lay about as far below.", "r²SCAN can give a metal moments that are too large, or that the real one lacks, and can choose the wrong order."], "caution": "Some of these results are doubtful; see the notes after them.", "values": {"formation_energy_eV_per_atom": -0.208, "energy_above_hull_meV_per_atom": 83, "cohesive_energy_eV_per_atom": 4.62, "band_gap_eV": 0.0, "states_at_fermi_level_per_eV_per_atom": 0.69, "unenhanced_sommerfeld_coefficient_mJ_per_K2_per_mol_of_atoms": 1.63, "density_g_per_cm3": 6.95, "volume_Å3_per_atom": 11.81, "magnetic_order": "antiferromagnetic", "kind_of_order_is_decided_in_this_method": true, "net_moment_μB_per_formula_unit": 0.0, "dimensions_of_bonding": 3, "is_polar": true, "nearest_neighbours_Å": {"Fe–Co": 2.45, "Fe–Fe": 2.47, "Co–Al": 2.5}, "neighbours": {"Fe1": "8 Fe (4 at 2.47 and 4 at 2.90 Å), 4 Al at 2.53 Å and 2 Co at 2.71 and 2.90 Å", "Fe2": "4 Co at 2.45 Å, 8 Fe (4 at 2.47 and 4 at 2.90 Å) and 2 Al at 2.76 and 2.85 Å", "Co": "6 Fe (4 at 2.45, 1 at 2.71 and 1 at 2.90 Å), 4 Al at 2.50 Å and 4 Co at 2.90 Å", "Al": "4 Co at 2.50 Å, 6 Fe (4 at 2.53, 1 at 2.76 and 1 at 2.85 Å) and 4 Al at 2.90 Å"}, "lowest_mixture_of_other_formulas": [{"formula": "Fe3Al", "space_group": "R-3m", "share_of_atoms": 0.5, "formation_energy_eV_per_atom": -0.188, "structure_is_from": "our own calculations"}, {"formula": "Co2FeAl", "space_group": "Fm-3m", "share_of_atoms": 0.5, "formation_energy_eV_per_atom": -0.393, "structure_is_from": "the Materials Project"}], "energy_above_that_mixture_meV_per_atom": 83}, "structure": {"cell": {"a": 2.9, "c": 5.615}, "sites": [["Fe", "1a", 0, 0, 0], ["Fe", "1b", 0.5, 0.5, 0.2456], ["Co", "1a", 0, 0, 0.4828], ["Al", "1b", 0.5, 0.5, 0.7376]], "relaxed_in": "r²SCAN", "before_relaxation": {"source": "a calculated one from the Alexandria database", "space_group": "P4mm", "cell": {"a": 2.871, "c": 5.648}, "sites": [["Fe", "1a", 0, 0, 0], ["Fe", "1b", 0.5, 0.5, 0.2416], ["Co", "1a", 0, 0, 0.4855], ["Al", "1b", 0.5, 0.5, 0.7417]]}}, "notes_on_the_results": {"notes": ["Another structure of this formula, one from OQMD in space group F-43m, lies 13 meV per atom below the crystal. That structure has a formation energy of −0.221 eV per atom and 11.7 Å³ per atom, and is listed with 4 atoms in its primitive cell. On its own mesh of k-points, that structure's gap is zero in r²SCAN."]}, "run_times": {"relaxation_and_ground_state": ["The learned potential PET-OMat, first guess at the structure, which DFT may not use (4 atoms): 15 s on 4 vCPUs (Intel Xeon).", "r²SCAN single point, 21 runs: from 6 s (4 atoms, 648 k-points, light settings) to 36 s (8 atoms, 400 k-points, spin-polarised, light settings) on 4 vCPUs (Intel Xeon), summing to 8.2 min.", "r²SCAN relaxation (4 atoms, 810 k-points, spin-polarised, 8 steps): 31 s on 4 vCPUs (Intel Xeon).", "r²SCAN relaxation, 3 runs (spin-polarised): from 10 s (8 atoms, 392 k-points, 6 steps) to 41 s (4 atoms, 4,536 k-points, 7 steps) on 16 vCPUs, summing to 61 s.", "r²SCAN single point with band energies (8 atoms, 864 k-points, bands at 207 k-points, spin-polarised): 37 s on 16 vCPUs (Intel Xeon).", "Together these used 62 vCPU-minutes."]}}